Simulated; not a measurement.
{"formula": "LaMn6Ge6", "space_group": "Amm2", "property": "magnetic ground state among collinear orders", "method": {"name": "r²SCAN", "program": "dft", "known_error": "On metals of V to Ni other than oxides and halides in our tests, it told rightly whether a magnet has a net moment or is an antiferromagnet in 82 of 96, made strong magnets' net moments 14% too large on average, and gave moments to 13 of 22 that have no magnetic order. Its competing phases and elements may have used any of our builds. Put on one zero, their energies agreed within 0.13 meV per atom in nine of ten, but about one magnetic run in fifty ended in another state."}, "notes": ["The moments are spins alone, and a site's is that within a sphere whose radius is about 0.4 of its atom's shortest bond.", "A label such as Mn1 counts that element's sites, in the structure's order.", "Plain r²SCAN's moments in the antiferromagnetic metals that we tested were about right where the measured ones are large, but 1 to 2 μB too high where those are about 2 μB or less. Plain r²SCAN also gives moments, small or large, to many metals that have no magnetic order.", "r²SCAN's large moments on Mn made several metals' volumes over 5% too large in our tests."], "caution": "Some of these results are doubtful; see the notes after them.", "values": {"magnetic_order": "antiferromagnetic", "kind_of_order_is_decided_in_this_method": true, "net_moment_μB_per_formula_unit": 0.0, "site_moments_μB": {"Mn1": [3.54, -3.54], "Mn2": [3.39, -3.39], "Ge1": [0.08, -0.08], "Ge2": [0.16, -0.16], "Ge3": [0.06, -0.06], "Ge4": [0.16, -0.16]}, "list_of_orders": [{"order": "the ground state's order (spins opposed in 1/3 of the Mn–Mn pairs at 2.81 Å, none at 3.97 Å and none at 4.17 Å)", "energy_meV_per_magnetic_atom": -4.8}, {"order": "parallel spins", "energy_meV_per_magnetic_atom": 0}, {"order": "spins opposed in 2/3 of the Mn–Mn pairs at 2.81 Å, none at 3.97 Å and none at 4.17 Å", "energy_meV_per_magnetic_atom": 16.9}, {"order": "spins opposed in 2/3 of the Mn–Mn pairs at 2.81 Å, all at 3.97 Å and all at 4.17 Å", "energy_meV_per_magnetic_atom": 31}]}, "structure": {"cell": {"a": 8.202, "b": 5.526, "c": 9.531}, "sites": [["La", "2a", 0, 0, 0], ["Mn", "4c", 0.2612, 0, 0.4984], ["Mn", "8f", 0.2511, 0.25, 0.2497], ["Ge", "2a", 0, 0, 0.335], ["Ge", "2a", 0, 0, 0.6622], ["Ge", "2b", 0.5, 0, 0.3217], ["Ge", "2b", 0.5, 0, 0.6739], ["Ge", "4c", 0.3512, 0, 0.0041]], "relaxed_in": "r²SCAN", "starting_structure": "a calculated one, made by putting other elements into a structure from the Materials Project or the Crystallography Open Database and relaxing it with the learned potential PET-OMat"}, "ground_state": {"method": "r²SCAN", "program": "dft", "energy_above_hull_meV_per_atom": 102}, "notes_on_the_results": {"notes": ["By their coarse meshes of k-points, the list's energies can be several meV off.", "The crystal's structure is within 0.1 Å of space group Cmmm.", "The crystal's relaxation began in space group P6/mmm with 13 atoms in the primitive cell, and didn't keep that symmetry.", "Spins are opposed in all of the Mn1–Mn2 pairs at 2.74 Å and in none of the Mn2–Mn2 pairs at 2.76 Å. The spins form (001) layers 2.4 Å apart, two up and two down. In the usual hexagonal axes of the undistorted crystal, they are (100) layers.", "This is the lowest state found from ten collinear starts. The list's distances and energies, per Mn, are from rougher runs with fewer k-points, on the structure relaxed from parallel spins. With the two compared states relaxed and with the full k-points, this state lies 19.7 meV per Mn below parallel spins. The list leaves out further states, from +32 up.", "This order ends lower than in the list, after a relaxation that strains the crystal by up to 2.2% and shifts atoms by up to 0.11 Å."]}}